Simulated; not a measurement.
{"formula": "C14H24Ag2F4O4S4", "space_group": "P-1", "property": "electric field gradients and quadrupole couplings", "method": {"name": "r²SCAN+rVV10", "program": "dft", "known_error": "In our tests on 74 crystals, 83 quadrupole couplings of various elements lay typically 10% from the measured ones, and within 25% four times in five, though small ones can be far off."}, "notes": ["The gradients are for atoms at rest. Vzz is the tensor's principal value of largest size. A coupling is the size of eQVzz/h, for the isotope's tabulated quadrupole moment Q (Stone, IAEA, INDC(NDS)-0833, 2021). A site's number counts its element's sites in the structure's order.", "Our tests had no ²H. Where water or a CH₃, NH₃ or NH₄ group turns, a measured coupling is an average, and can be far smaller.", "The remaining notes are on the crystal's structure and ground state.", "r²SCAN+rVV10 puts Cu's and Ag's filled d levels too high, so such a compound's gap is typically 0.6 to 1.1 eV too narrow, and can close."], "values": {"sites": {"Ag": {"Vzz_1e21_V_per_m2": 16.6, "asymmetry": 0.51}, "H1": {"Vzz_1e21_V_per_m2": 2.71, "asymmetry": 0.04, "isotope": "2H", "quadrupole_coupling_size_MHz": 0.187, "highest_NQR_line_MHz": 0.142}, "H2": {"Vzz_1e21_V_per_m2": 2.73, "asymmetry": 0.04, "isotope": "2H", "quadrupole_coupling_size_MHz": 0.188, "highest_NQR_line_MHz": 0.143}, "H3": {"Vzz_1e21_V_per_m2": 2.61, "asymmetry": 0.04, "isotope": "2H", "quadrupole_coupling_size_MHz": 0.18, "highest_NQR_line_MHz": 0.137}, "H4": {"Vzz_1e21_V_per_m2": 2.81, "asymmetry": 0.05, "isotope": "2H", "quadrupole_coupling_size_MHz": 0.194, "highest_NQR_line_MHz": 0.148}, "H5": {"Vzz_1e21_V_per_m2": 2.62, "asymmetry": 0.05, "isotope": "2H", "quadrupole_coupling_size_MHz": 0.181, "highest_NQR_line_MHz": 0.138}, "H6": {"Vzz_1e21_V_per_m2": 2.78, "asymmetry": 0.04, "isotope": "2H", "quadrupole_coupling_size_MHz": 0.192, "highest_NQR_line_MHz": 0.146}, "H7": {"Vzz_1e21_V_per_m2": 2.67, "asymmetry": 0.04, "isotope": "2H", "quadrupole_coupling_size_MHz": 0.185, "highest_NQR_line_MHz": 0.14}, "H8": {"Vzz_1e21_V_per_m2": 2.72, "asymmetry": 0.04, "isotope": "2H", "quadrupole_coupling_size_MHz": 0.188, "highest_NQR_line_MHz": 0.143}, "H9": {"Vzz_1e21_V_per_m2": 2.7, "asymmetry": 0.04, "isotope": "2H", "quadrupole_coupling_size_MHz": 0.187, "highest_NQR_line_MHz": 0.142}, "H10": {"Vzz_1e21_V_per_m2": 2.72, "asymmetry": 0.04, "isotope": "2H", "quadrupole_coupling_size_MHz": 0.188, "highest_NQR_line_MHz": 0.143}, "H11": {"Vzz_1e21_V_per_m2": 2.74, "asymmetry": 0.05, "isotope": "2H", "quadrupole_coupling_size_MHz": 0.189, "highest_NQR_line_MHz": 0.144}, "H12": {"Vzz_1e21_V_per_m2": 2.79, "asymmetry": 0.03, "isotope": "2H", "quadrupole_coupling_size_MHz": 0.193, "highest_NQR_line_MHz": 0.146}, "C1": {"Vzz_1e21_V_per_m2": -4.93, "asymmetry": 0.77}, "C2": {"Vzz_1e21_V_per_m2": 3.06, "asymmetry": 0.17}, "C3": {"Vzz_1e21_V_per_m2": 2.93, "asymmetry": 0.14}, "C4": {"Vzz_1e21_V_per_m2": -1.15, "asymmetry": 0.78}, "C5": {"Vzz_1e21_V_per_m2": 2.92, "asymmetry": 0.17}, "C6": {"Vzz_1e21_V_per_m2": 2.53, "asymmetry": 0.22}, "C7": {"Vzz_1e21_V_per_m2": 2.74, "asymmetry": 0.22}, "O1": {"Vzz_1e21_V_per_m2": -11.0, "asymmetry": 0.66, "Vzz_axis": "at 84° to its shortest bond (to C)", "isotope": "17O", "quadrupole_coupling_size_MHz": 6.78, "highest_NQR_line_MHz": 1.9}, "O2": {"Vzz_1e21_V_per_m2": -13.1, "asymmetry": 0.33, "Vzz_axis": "along c", "isotope": "17O", "quadrupole_coupling_size_MHz": 8.09, "highest_NQR_line_MHz": 2.38}, "S1": {"Vzz_1e21_V_per_m2": -22.0, "asymmetry": 0.64, "isotope": "33S", "quadrupole_coupling_size_MHz": 36.9, "highest_NQR_line_MHz": 19.7}, "S2": {"Vzz_1e21_V_per_m2": -20.3, "asymmetry": 0.69, "isotope": "33S", "quadrupole_coupling_size_MHz": 34.1, "highest_NQR_line_MHz": 18.4}, "F1": {"Vzz_1e21_V_per_m2": 27.9, "asymmetry": 0.09}, "F2": {"Vzz_1e21_V_per_m2": 27.9, "asymmetry": 0.1}}}, "structure": {"cell": {"a": 7.442, "b": 8.129, "c": 9.93, "alpha": 112.13, "beta": 107.23, "gamma": 94.25}, "sites": [["Ag", "2i", 0.0719, 0.1918, 0.0263], ["H", "2i", 0.0418, 0.5222, 0.3462], ["H", "2i", 0.0369, 0.3195, 0.3782], ["H", "2i", 0.1404, 0.6375, 0.1857], ["H", "2i", 0.2103, 0.5216, 0.5174], ["H", "2i", 0.2736, 0.5335, 0.0685], ["H", "2i", 0.3187, 0.7692, 0.8075], ["H", "2i", 0.2863, 0.5892, 0.8662], ["H", "2i", 0.3717, 0.9284, 0.3123], ["H", "2i", 0.4308, 0.6792, 0.424], ["H", "2i", 0.4554, 0.4374, 0.7046], ["H", "2i", 0.5146, 0.7454, 0.9488], ["H", "2i", 0.464, 0.1729, 0.7728], ["C", "2i", 0.1048, 0.0271, 0.5566], ["C", "2i", 0.1215, 0.1232, 0.7292], ["C", "2i", 0.1281, 0.4415, 0.3943], ["C", "2i", 0.2862, 0.6346, 0.1831], ["C", "2i", 0.3583, 0.7286, 0.9034], ["C", "2i", 0.3837, 0.8213, 0.2101], ["C", "2i", 0.4045, 0.5787, 0.3062], ["O", "2i", 0.0977, 0.0163, 0.7896], ["O", "2i", 0.1507, 0.2914, 0.7874], ["S", "2i", 0.2878, 0.8875, 0.0527], ["S", "2i", 0.2933, 0.3646, 0.2941], ["F", "2i", 0.1772, 0.8729, 0.5305], ["F", "2i", 0.2082, 0.1357, 0.5179]], "relaxed_in": "r²SCAN+rVV10", "starting_structure": "a measured one from the Crystallography Open Database"}, "ground_state": {"method": "r²SCAN+rVV10", "program": "dft", "energy_above_hull_meV_per_atom": 183, "magnetic_order": "none"}, "notes_on_the_results": {"notes": ["By Löwdin's projections, O1's p orbital along the axis of Vzz holds 1.80 electrons, and the two across it 1.53 each on average; O2's p orbital along the axis of Vzz holds 1.82 electrons, and the two across it 1.50 each on average. These counts move charge from anions to cations, so they compare only between sites with like neighbours, and to about 0.03 electron. In our tests such counts followed large changes of a gradient, but not always those of about 10%.", "The remaining notes are on the crystal's structure and ground state.", "Its volume ends 6% smaller than in the measured structure from which it began. The calculation leaves out thermal and zero-point expansion."]}, "run_times": {"this_property": ["r²SCAN+rVV10 single point with electric field gradients (52 atoms, 96 k-points): 36 s on 16 vCPUs (AMD EPYC).", "r²SCAN+rVV10 single point (52 atoms, 96 k-points): 45 s on 16 vCPUs (AMD EPYC).", "Together these used 22 vCPU-minutes."]}}